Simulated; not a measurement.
{"material": "A free film of tetragonal (P4₂/nmc) Hf0.5Zr0.5O2 with (101) faces, 6 layers of cations thick, at its crystal's own lattice, bare, doped with 1 × (2 Lu for Hf and 1 O vacancy) in the cell", "series": ["A free film of tetragonal (P4₂/nmc) Hf0.5Zr0.5O2 with (101) faces, 6 layers of cations thick, at its crystal's own lattice, bare, doped with 1 × (a dopant's neutral group) in the cell. What changes is the dopant.", "A free film of a compound in the phase tetragonal (P4₂/nmc) with (101) faces, 6 layers of cations thick, at its crystal's own lattice, bare, doped with 1 × (2 Lu for the host's cation and 1 O vacancy) in the cell. What changes is the compound.", "A free film of Hf0.5Zr0.5O2, 6 layers of cations thick, with 4 in each, at its crystal's own lattice, doped with 1 × (2 Lu for Hf and 1 O vacancy) in the cell. What changes is the phase and its face."], "method": "Plane-wave PAW DFT in VASP 6.6.1, with static nuclei and a 600 eV cutoff, on a neutral periodic film of Zr12Hf10Lu2O47 with 14 Å of vacuum and a dipole correction. It was cut from the crystal's r²SCAN+rVV10 structure (indexed on a cell of 3.580, 3.580 and 5.181 Å at 90.0°, 90.0° and 90.0°), with a face of 7.159 × 7.243 Å at 60.4°. Hf and Zr fill alternate planes, which cross the film. The 4f shell of Lu is held in the core. Energies are on a 1×2 k-mesh that is shifted off Γ. Levels are on a 2×2 one with Γ, which can miss a band's edge, and so are HSE06's energies, as differences from r²SCAN+rVV10's. One-shot HSE06 is HSE06's energy and levels on r²SCAN+rVV10's orbitals, without self-consistency. There is no vibrational energy, substrate or electrode. The cell has 24 cation sites, 4 in each layer, so the dopants aren't dilute. At each depth the learned potential PET-MAD, with an electrostatic term of ours, searched their sites and surroundings, from the undoped film's r²SCAN+rVV10 structure. The dopants stay in the named layers of cations, or for an anion beside them, and anything that only balances their charge may lie about a layer further. The middle is only 2 layers under a face's, so it isn't the bulk. It is both central layers, which dopants may share, so the sign of the vacuum's step there can depend on which the search took. A dopant may also take a Zr's place, and that Zr then takes a nearby Hf's in its layer. r²SCAN+rVV10 relaxed the lowest few, with every atom free and steps from PET-MAD, and the other functionals' values are single points on the lowest that keeps the phase, or failing that the lowest. For the solution energy the undoped film takes up 2 cations of bixbyite Lu2O3 and gives off 2 cations of monoclinic HfO2. By our own mark, a doped film keeps its phase if the bonds of the half of its cations that lie furthest from the dopants are, as vectors, within 0.16 Å of the undoped film's on average.", "known_errors": ["r²SCAN+rVV10's segregation energies, against 4 estimated from annealed surfaces (Y in ZrO2 and Al2O3, Ca in MgO and Mg in Al2O3): 143% off on average (our mark is 50%), and 3 are too large in size; 4 of 4 have the right sign. This missed our marks. Their trends across dopants, and the solution energies, are unchecked.", "The crystals' ionisation energies in HSE06, one-shot or self-consistent, against 9 from photoemission on oxides and GaN: 7% off on average (our mark is 10%), and 3 are too large in size; the changes between them are 71% off (mark 50%), and 24 of 27 go the right way. This missed our marks.", "A search with twice the effort, from another seed, found a lower form, by over 0.05 eV a cell, in 3 of 35 of the dopants' depths that keep their phase. The largest gain was 1.05 eV a cell, or 70% of their mean solution energy.", "In PBEsol, Quantum ESPRESSO's energies for each area differ from VASP's by 1.1% on average, in 82 of our bare films.", "On average over the 306 of our bare Hf0.5Zr0.5O2 films that had both, one-shot HSE06 differs from self-consistent HSE06 by 0.2% in the energy for each area, +0.05 eV (+0.6%) in the ionisation energy and +0.13 eV (+2.4%) in the gap.", "A dopant's own empty level may be further off. One-shot gaps are wider than self-consistent ones by 10% in TiO2, 32% in CeO2, and within 5% of them in our other compounds that had both.", "A doped film often has several nearly tied forms, and which is lowest can change the vacuum's step by 1 eV, or as much as its whole size."], "doubts": ["Some of these results are doubtful; see the notes after them."], "thickness_at_the_crystal's_density_nm": 1.77, "segregation_energy_eV_per_Lu": {"about": "The film's energy with the dopants there, over that with them in its middle.", "in the top layer": {"r²SCAN+rVV10": -0.441, "r²SCAN": -0.423, "PBEsol": -0.389, "LDA": -0.391, "one-shot HSE06": -0.45, "methods_agree_on_the_sign": "yes"}, "in the second layer": {"r²SCAN+rVV10": -0.511, "r²SCAN": -0.505, "PBEsol": -0.491, "LDA": -0.516, "one-shot HSE06": -0.52, "methods_agree_on_the_sign": "yes"}}, "about_the_edges": "Against the vacuum beside each face. The film's own edges are its last filled and first empty levels, wherever in the film they lie.", "the_undoped_film's_own_edges_eV": {"r²SCAN+rVV10": {"top": {"ionisation_energy": 7.13, "electron_affinity": 2.75}, "bottom": {"ionisation_energy": 7.14, "electron_affinity": 2.77}, "gap": 4.37}, "one-shot HSE06": {"top": {"ionisation_energy": 7.87, "electron_affinity": 2.24}, "bottom": {"ionisation_energy": 7.89, "electron_affinity": 2.26}, "gap": 5.63}}, "about_the_sites": "Coordinations are Hoppe's effective ones, with their weighted bond lengths, and charges are Bader's. A vacancy's place is the undoped film's O site that is left over when the others are paired with the doped film's anions. Those often move so that two or more sites share the vacancy, and another of them, a few Å away, could then as well have been given.", "with_the_dopants": {"in the top layer": {"search": "PET-MAD relaxed 804 starts, of which 221 left the phase, and r²SCAN+rVV10 relaxed 4. Of PET-MAD's starts, 8 came from the forms that like dopants or hosts take. The others ended -0.48 (out of the phase), -0.48 (out of the phase) and +0.00 eV from this one.", "r²SCAN+rVV10_change_in_the_bonds_far_from_them_A": 0.01, "that_change_in_each_layer_from_the_top_A": [0.46, 0.25, 0.08, 0.02, 0.01, 0.01], "solution_energy_eV_per_Lu": {"r²SCAN+rVV10": -0.513, "r²SCAN": -0.525, "PBEsol": -0.499, "LDA": -0.474, "one-shot HSE06": -0.583, "methods_agree_on_the_sign": "yes"}, "change_from_the_undoped_film_in_the_top's_vacuum_over_the_bottom's_eV": {"r²SCAN+rVV10": -0.3, "r²SCAN": -0.3, "PBEsol": -0.33, "LDA": -0.33}, "the_film's_own_edges_eV": {"r²SCAN+rVV10": {"top": {"ionisation_energy": 6.68, "electron_affinity": 2.42}, "bottom": {"ionisation_energy": 7.0, "electron_affinity": 2.74}, "gap": 4.26}, "one-shot HSE06": {"top": {"ionisation_energy": 7.44, "electron_affinity": 1.92}, "bottom": {"ionisation_energy": 7.76, "electron_affinity": 2.24}, "gap": 5.52}}, "r²SCAN+rVV10_sites": [{"what": "Lu", "depth_under_the_top_layer_A": -0.07, "coordination": 5.9, "bond_A": 2.217, "bader_charge_e": 2.13}, {"what": "Lu", "depth_under_the_top_layer_A": 0.12, "distances_to_those_before_A": [3.61], "coordination": 6.3, "bond_A": 2.277, "bader_charge_e": 2.16}, {"what": "O vacancy", "depth_under_the_top_layer_A": 0.71, "distances_to_those_before_A": [2.22, 4.02]}]}, "in the second layer": {"search": "PET-MAD relaxed 804 starts, of which 157 left the phase, and r²SCAN+rVV10 relaxed 3. Of PET-MAD's starts, 8 came from the forms that like dopants or hosts take. The others ended +0.00 and +0.00 eV from this one.", "r²SCAN+rVV10_change_in_the_bonds_far_from_them_A": 0.02, "that_change_in_each_layer_from_the_top_A": [0.52, 0.29, 0.09, 0.04, 0.02, 0.01], "solution_energy_eV_per_Lu": {"r²SCAN+rVV10": -0.583, "r²SCAN": -0.607, "PBEsol": -0.601, "LDA": -0.599, "one-shot HSE06": -0.653, "methods_agree_on_the_sign": "yes"}, "change_from_the_undoped_film_in_the_top's_vacuum_over_the_bottom's_eV": {"r²SCAN+rVV10": -1.02, "r²SCAN": -1.02, "PBEsol": -0.94, "LDA": -0.95}, "the_film's_own_edges_eV": {"r²SCAN+rVV10": {"top": {"ionisation_energy": 6.11, "electron_affinity": 1.91}, "bottom": {"ionisation_energy": 7.15, "electron_affinity": 2.95}, "gap": 4.2}, "one-shot HSE06": {"top": {"ionisation_energy": 6.85, "electron_affinity": 1.49}, "bottom": {"ionisation_energy": 7.89, "electron_affinity": 2.53}, "gap": 5.36}}, "r²SCAN+rVV10_sites": [{"what": "Lu", "depth_under_the_top_layer_A": 2.93, "coordination": 7.6, "bond_A": 2.272, "bader_charge_e": 2.15}, {"what": "Lu", "depth_under_the_top_layer_A": 2.9, "distances_to_those_before_A": [3.61], "coordination": 7.4, "bond_A": 2.279, "bader_charge_e": 2.15}, {"what": "O vacancy", "depth_under_the_top_layer_A": 0.69, "distances_to_those_before_A": [4.21, 4.05]}]}, "in the middle": {"search": "PET-MAD relaxed 601 starts, of which 583 left the phase, and r²SCAN+rVV10 relaxed 3. Of PET-MAD's starts, 11 came from the forms that like dopants or hosts take. None kept it in PET-MAD's first search, so one of DFT's starts had the dopants simply put in the undoped film. The others ended -0.53 (out of the phase) and -0.17 (out of the phase) eV from this one.", "r²SCAN+rVV10_change_in_the_bonds_far_from_them_A": 0.13, "that_change_in_each_layer_from_the_top_A": [0.37, 0.52, 0.33, 0.09, 0.02, 0.01], "solution_energy_eV_per_Lu": {"r²SCAN+rVV10": -0.072, "r²SCAN": -0.102, "PBEsol": -0.11, "LDA": -0.083, "one-shot HSE06": -0.134, "methods_agree_on_the_sign": "yes"}, "change_from_the_undoped_film_in_the_top's_vacuum_over_the_bottom's_eV": {"r²SCAN+rVV10": -0.41, "r²SCAN": -0.41, "PBEsol": -0.37, "LDA": -0.38}, "the_film's_own_edges_eV": {"r²SCAN+rVV10": {"top": {"ionisation_energy": 6.72, "electron_affinity": 2.5}, "bottom": {"ionisation_energy": 7.15, "electron_affinity": 2.93}, "gap": 4.22}, "one-shot HSE06": {"top": {"ionisation_energy": 7.47, "electron_affinity": 2.02}, "bottom": {"ionisation_energy": 7.89, "electron_affinity": 2.45}, "gap": 5.44}}, "r²SCAN+rVV10_sites": [{"what": "Lu", "depth_under_the_top_layer_A": 5.83, "coordination": 7.0, "bond_A": 2.261, "bader_charge_e": 2.15}, {"what": "Lu", "depth_under_the_top_layer_A": 5.83, "distances_to_those_before_A": [3.53], "coordination": 7.0, "bond_A": 2.262, "bader_charge_e": 2.15}, {"what": "O vacancy", "depth_under_the_top_layer_A": 3.53, "distances_to_those_before_A": [4.14, 4.14]}]}}, "r²SCAN+rVV10_structure_with_the_dopants_in_the_second_layer": {"cell_A": [[7.159, 0.0, 0.0], [3.58, 6.297, 0.0], [0.0, 0.0, 30.4]], "fractional_positions": {"O": "0.1193 0.2572 0.7697; 0.6758 0.1480 0.7661; 0.0928 0.7674 0.7632; 0.6421 0.7645 0.7625; 0.3092 0.4131 0.7222; 0.2863 0.9290 0.7221; 0.7806 0.4109 0.7187; 0.9293 0.6420 0.6802; 0.9436 0.0456 0.6782; 0.4986 0.0581 0.6761; 0.4440 0.6096 0.6721; 0.0969 0.2756 0.6324; 0.6284 0.2702 0.6235; 0.6434 0.7283 0.6173; 0.1179 0.7481 0.6156; 0.2846 0.9542 0.5744; 0.7604 0.9507 0.5736; 0.3011 0.3882 0.5703; 0.8036 0.4002 0.5671; 0.4372 0.6131 0.5291; 0.9446 0.6197 0.5272; 0.9693 0.0537 0.5196; 0.4722 0.0598 0.5170; 0.1037 0.2791 0.4795; 0.6150 0.2821 0.4789; 0.6399 0.7142 0.4725; 0.1394 0.7235 0.4696; 0.7747 0.9432 0.4319; 0.2788 0.9461 0.4312; 0.3072 0.3810 0.4224; 0.8107 0.3821 0.4212; 0.4451 0.6040 0.3825; 0.9500 0.6050 0.3824; 0.9757 0.0452 0.3751; 0.4747 0.0503 0.3736; 0.1124 0.2703 0.3338; 0.6146 0.2720 0.3336; 0.6441 0.7108 0.3259; 0.1444 0.7119 0.3253; 0.2858 0.9317 0.2875; 0.7826 0.9318 0.2875; 0.3118 0.3737 0.2800; 0.8115 0.3763 0.2791; 0.4497 0.5979 0.2368; 0.9507 0.5990 0.2366; 0.9790 0.0436 0.2307; 0.4781 0.0441 0.2303", "Zr": "0.9645 0.5740 0.7445; 0.4423 0.6156 0.7364; 0.7788 0.4307 0.6459; 0.7870 0.9241 0.6404; 0.6194 0.2588 0.5476; 0.1240 0.2525 0.5472; 0.9585 0.5812 0.4515; 0.4585 0.5805 0.4508; 0.2954 0.9068 0.3552; 0.7964 0.9058 0.3551; 0.6333 0.2311 0.2605; 0.1341 0.2293 0.2603", "Hf": "0.9615 0.0927 0.7431; 0.4430 0.0960 0.7423; 0.1208 0.7570 0.5479; 0.6193 0.7580 0.5469; 0.9568 0.0837 0.4508; 0.4568 0.0848 0.4501; 0.2926 0.4119 0.3532; 0.7933 0.4120 0.3532; 0.6274 0.7447 0.2578; 0.1273 0.7441 0.2575", "Lu": "0.2883 0.4273 0.6463; 0.2796 0.9300 0.6453"}}, "notes_on_the_results": {"doubts": ["The film with the dopants in the top layer is only metastable. Another, in which the bonds far from them change by 0.48 Å, lies 0.48 eV a cell lower in r²SCAN+rVV10. No barrier towards the lower film was calculated, so this one may only rest on a shoulder on the way there.", "The film with the dopants in the middle is only metastable. Another, in which the bonds far from them change by 0.41 Å, lies 0.53 eV a cell lower in r²SCAN+rVV10. No barrier towards the lower film was calculated, so this one may only rest on a shoulder on the way there.", "With the dopants in the middle, a lower form only narrowly fails our mark for keeping the phase, so the values that count from there shouldn't be compared with like films'.", "With the dopants in the middle, the bonds of a face's layer change by 0.37 Å, though the film passes our mark, so the values that count from it include that rearrangement.", "The undoped film may have such a lower form too, whether or not its own record has found one, so this doesn't show that the dopants cause it."]}, "run_times": ["a crystal's r²SCAN+rVV10 relaxation in VASP, with steps from PET-MAD, 2 runs (12 atoms): 246 to 473 s each on 16 vCPUs (AMD EPYC).", "a search of the faces with the learned potential PET-MAD, 2 runs (72 atoms): 333 to 535 s each on 16 vCPUs (AMD EPYC).", "a film's r²SCAN+rVV10 relaxation in VASP, with steps from PET-MAD, 25 runs (71 to 72 atoms): 773 to 7,637 s each on 16 vCPUs (AMD EPYC, Intel Xeon).", "a search of the dopants' sites with the learned potential PET-MAD, 12 runs (71 atoms): 323 to 788 s each on 32 vCPUs (AMD EPYC, Intel Xeon).", "a search of the dopants' sites with the learned potential PET-MAD, 4 runs (71 atoms): 95 to 174 s each on 8 vCPUs (AMD EPYC, Intel Xeon).", "a film's single points in VASP, in r²SCAN+rVV10, r²SCAN, PBEsol and the LDA, with Bader's charges by critic2, 4 runs (71 to 72 atoms): 1,402 to 2,428 s each on 16 vCPUs (AMD EPYC).", "a film's one-shot HSE06 single point in VASP, after one in r²SCAN+rVV10, 4 runs (71 to 72 atoms): 1,180 to 1,524 s each on 32 vCPUs (AMD EPYC, Intel Xeon).", "a crystal's single points in VASP, in r²SCAN+rVV10, r²SCAN, PBEsol and the LDA, with Bader's charges by critic2 (12 atoms): 261 s on 8 vCPUs (AMD EPYC).", "a crystal's one-shot HSE06 single point in VASP, after one in r²SCAN+rVV10, 2 runs (12 atoms): 135 to 313 s each on 8 vCPUs (AMD EPYC).", "a crystal's r²SCAN+rVV10 relaxation in VASP, with steps from PET-MAD (40 atoms): 1,282 s on 32 vCPUs (Intel Xeon).", "a crystal's single points in VASP, in r²SCAN+rVV10, r²SCAN, PBEsol and the LDA, with Bader's charges by critic2 (40 atoms): 1,402 s on 32 vCPUs (Intel Xeon).", "a crystal's one-shot HSE06 single point in VASP, after one in r²SCAN+rVV10 (40 atoms): 975 s on 16 vCPUs (AMD EPYC).", "a crystal's single points in VASP, in r²SCAN+rVV10, r²SCAN, PBEsol and the LDA, with Bader's charges by critic2 (12 atoms): 176 s on 16 vCPUs (AMD EPYC)."]}